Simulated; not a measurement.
{"formula": "Ta2RhB2", "space_group": "P4/mbm", "property": "plasma frequency and Fermi velocity", "method": {"name": "r²SCAN", "program": "The DFT code and BoltzTraP2 26.3.1", "known_error": "In our tests on 28 metals, its plasma frequencies missed the measured ones by 13% in the median and were mostly too high, most of all in the magnets Fe and FeSn, at 1.7 and 2.6 times the measured."}, "notes": ["BoltzTraP2 interpolated the bands from 175 irreducible k-points. The sums over the Fermi surface are at 300 K, without spin–orbit coupling. The plasma frequency is Drude's, unscreened. All electrons are taken to have one mean free path λ, which isn't calculated. Correlations that make electrons heavier are left out."], "values": {"plasma_frequency_eV": 3.38, "rms_fermi_velocity_1e5_m_per_s": 3.32, "resistivity_times_mean_free_path_1e-16_ohm_m2": 15.3, "lowest_plasma_frequency_eV": 3.12, "highest_plasma_frequency_eV": 3.86, "resistivity_times_mean_free_path_along_best_axis_1e-16_ohm_m2": 11.3, "resistivity_times_mean_free_path_along_worst_axis_1e-16_ohm_m2": 18.6}, "structure": {"cell": {"a": 5.77, "c": 3.546}, "sites": [["Ta", "4g", 0.1741, 0.6741, 0], ["Rh", "2b", 0, 0, 0.5], ["B", "4h", 0.3849, 0.8849, 0.5]], "relaxed_in": "r²SCAN", "starting_structure": "a calculated one from the Alexandria database"}, "ground_state": {"method": "r²SCAN", "program": "dft", "energy_above_hull_meV_per_atom": 79, "magnetic_order": "none"}, "notes_on_the_results": {"notes": ["The plasma frequency is 3.12 eV in the ab plane and 3.86 along c, with a root mean square of 3.38. On their own k-mesh, these sums have 0.47 states per eV and atom at the Fermi level.", "The resistivity times λ is 18.6 × 10⁻¹⁶ Ω m² in the ab plane and 11.3 along c, with a harmonic mean of 15.3."]}, "run_times": {"this_property": ["r²SCAN single point with band energies (10 atoms, 350 k-points, bands at 75 k-points): 20 s on 4 vCPUs (Intel Xeon).", "r²SCAN single point with band energies, 2 runs (10 atoms, 350 k-points): 4 s (bands at 175 k-points) and 5 s (bands at 320 k-points) on 16 vCPUs (AMD EPYC).", "BoltzTraP2, band interpolation and Boltzmann transport, 2 runs (10 atoms, 6 bands): 3 s (75 irreducible k-points) and 3 s (175 irreducible k-points) on 4 vCPUs (AMD EPYC).", "Together these used 4.1 vCPU-minutes."]}}